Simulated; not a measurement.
{"formula": "Cs2Pr2NpSe6", "space_group": "C2/m", "property": "altermagnetism and spin splitting", "method": {"name": "r²SCAN+rVV10", "program": "Our DFT code (and our DFT code for the ground state's spin–orbit coupling)", "known_error": "Its classing of a given order agreed with a second analysis for all 137 antiferromagnets in our tests, so it is as sure as the calculated order and structure."}, "notes": ["In the calculated order, spins are opposed in half of the Np–Np pairs at 7.41 Å and in all at 7.44 Å. The real crystal's pattern can be another.", "The class leaves out the moments of the 4f electrons that are held in the core, and so holds only while those have no order of their own.", "The values leave out spin–orbit coupling.", "The remaining notes are on the crystal's structure and ground state.", "Pr is calculated as trivalent, with its 4f electrons held in the core, so their moment and levels are left out. Its PAW file is pslibrary's, regenerated with an added f projector that was set by agreement with VASP.", "A partly filled 5f shell has several states in r²SCAN, and a calculation can end in one that is up to 0.1 eV per atom above the lowest, with another gap and another ranking of the magnetic orders.", "The moments on neptunium are the spins alone, without the orbital moment, which opposes the spin and is usually as large or larger. The real moments on neptunium, and their order, may be quite different, or they may vanish.", "r²SCAN puts the filled 5f levels of neptunium too high and the empty ones too low, so the real gap may be much wider than r²SCAN's.", "With spin–orbit coupling a gap in r²SCAN+rVV10 is usually too narrow, so it needn't be nearer the real one than the gap without.", "r²SCAN+rVV10 can choose the wrong magnetic order, or give one to a crystal that really has none."], "values": {"is_altermagnet_without_4f_moments": false, "largest_spin_moment_within_a_sphere_without_4f_moments_μB": 3.06}, "structure": {"cell": {"a": 7.436, "b": 12.817, "c": 8.838, "beta": 106.79}, "sites": [["Cs", "4g", 0, 0.1711, 0], ["Pr", "4h", 0, 0.3336, 0.5], ["Np", "2c", 0, 0, 0.5], ["Se", "4i", 0.2529, 0, 0.313], ["Se", "8j", 0.2239, 0.1593, 0.6876]], "relaxed_in": "r²SCAN+rVV10", "starting_structure": "a calculated one from the Alexandria database"}, "ground_state": {"method": "r²SCAN+rVV10", "program": "Our DFT code, and our DFT code for spin–orbit coupling", "energy_above_hull_meV_per_atom": 15, "magnetic_order_without_4f_moments": "antiferromagnetic"}, "notes_on_the_results": {"notes": ["It isn't an altermagnet, since a translation takes one spin's atoms to the other's, which makes the two spins' bands the same at every k-point. None of the orders that were searched is one.", "The remaining notes are on the crystal's structure and ground state.", "The earlier builds can't add it with PAW files that hold 4f electrons in the core. The runs started from the ground state's moments, but not from its filling of the f orbitals, and may have ended in another. The two runs' gaps are 1.31 eV with the coupling and 1.48 eV without it, and the gap that is given adds that change to the ground state's own. The run with the coupling was started afresh, and also from the state without it. The starts ended within 0.1 meV per atom of each other, and the first is given."]}}